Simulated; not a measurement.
{"formula": "K3CeP2S8", "space_group": "P2_1/c", "property": "band gap", "method": {"name": "HSE06, without phonons or spin–orbit coupling", "program": "dft", "known_error": "We have no test on such magnets, and in our tests on 44 magnetic insulators of 3d metals HSE06 missed the measured gap by 0.7 eV on average."}, "notes": ["Coordinates of k are in the reciprocal axes of the conventional cell.", "The remaining notes are on the crystal's structure and ground state.", "r²SCAN leaves the 4f electron of trivalent Ce at the Fermi level, which can make an insulator a metal. A partly filled 4f shell has several states in r²SCAN, and a calculation can end in one that is up to 0.1 eV per atom above the lowest.", "r²SCAN+rVV10 can choose the wrong magnetic order, or give one to a crystal that really has none."], "caution": "The crystal's structure or ground state is in some doubt; see the notes after the results.", "structure": {"cell": {"a": 9.058, "b": 16.939, "c": 9.397, "beta": 91.15}, "sites": [["K", "4e", 0.1151, 0.2102, 0.3684], ["K", "4e", 0.2293, 0.026, 0.9827], ["K", "4e", 0.3834, 0.7034, 0.6277], ["Ce", "4e", 0.2763, 0.5137, 0.0323], ["P", "4e", 0.0242, 0.6002, 0.775], ["P", "4e", 0.4906, 0.1051, 0.2508], ["S", "4e", 0.04, 0.02, 0.3146], ["S", "4e", 0.0648, 0.6282, 0.5719], ["S", "4e", 0.165, 0.6589, 0.9105], ["S", "4e", 0.1886, 0.1301, 0.6787], ["S", "4e", 0.2901, 0.622, 0.2805], ["S", "4e", 0.3665, 0.1749, 0.1253], ["S", "4e", 0.454, 0.5154, 0.7448], ["S", "4e", 0.4573, 0.1284, 0.463]], "relaxed_in": "r²SCAN+rVV10", "starting_structure": "a measured one from the Crystallography Open Database"}, "values": {"band_gap_eV": 3.45, "gap_type": "direct", "valence_top_at": "zone-boundary point k = (0.5, 0, −0.5)", "conduction_bottom_at": "zone-boundary point k = (0.5, 0, −0.5)", "least_direct_gap_eV": 3.45}, "ground_state": {"method": "r²SCAN+rVV10", "program": "dft", "energy_above_hull_meV_per_atom": 0, "band_gap_eV": 0.93, "magnetic_order": "ferromagnetic", "kind_of_order_is_decided_in_this_method": false}, "notes_on_the_results": {"notes": ["Both edges belong to the majority spin.", "The remaining notes are on the crystal's structure and ground state.", "The magnetic order is undecided, since the lowest states are too close to rank with confidence."]}, "run_times": {"this_property": ["HSE06 single point with band energies, with its SCF unconverged (56 atoms, 4 k-points, bands at 7 k-points, spin-polarised): 6.5 min on 32 vCPUs (AMD EPYC).", "HSE06 single point with band energies (56 atoms, 4 k-points, bands at 7 k-points, spin-polarised): 1.9 h on 32 vCPUs (AMD EPYC).", "Together these used 63 vCPU-hours."]}}